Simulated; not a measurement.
{"property": "how strain changes a point defect's energies", "host": "bcc W", "formula": "W", "defect": "Mg on a site of W", "symbol": "Mg_W", "method": "Plane-wave PAW DFT, in a supercell of 128 sites with 6×6×6 k-points, Methfessel–Paxton smearing of 0.2 eV and the defect's own symmetry, at 0 K and without vibrations, dispersion or spin–orbit coupling. It started on that site and was rattled and relaxed, and no other site was searched. PBEsol relaxed the atoms to 0.005 eV/Å without strain, and to 0.01 at each strain of the series. r²SCAN and RPBE each moved the atoms again, without strain. Each method has its own lattice and elastic constants, and its cutoff's middle is 390 eV in PBEsol, 450 eV in r²SCAN and 390 eV in RPBE. Each relaxed cell was searched for lower electronic states of that symmetry. A strained one starts from the unstrained structure and magnetic order, so another form may come lower under strain. Dipoles come from the stress less the perfect supercell's, averaged over the defect's own symmetry.", "known_error": "On about 4×4×4 k-points the main method (PBEsol, or RPBE in Fe, Co and Ni) missed 63 measured volumes of solutes and vacancies in elemental metals by just over 25% of their mean size on average, with every clear sign right, which narrowly fails a mark that was set beforehand. It was worst in iron and for both vacancies that were checked, whose contractions came out about twice the measured ones. No compound was checked. The series' departures from straight lines depend on the k-mesh, and are unsure.", "definitions": "Strain and stress are positive in tension. The conventional cell's a lies along x and its b in the plane of x and y, and tensors are listed as xx, yy, zz, yz, xz and xy. The elastic dipole is minus the formation energy's slope in the strain, with the atoms' chemical potentials fixed. The relaxation volume is that energy's slope in the pressure, where 1 Å³ is 6.24 meV/GPa. It's the crystal's change of volume at a fixed number of sites. An atom's listed neighbours are only its nearest, and may leave out bonds that are over about a tenth longer. Under biaxial strain the crystal is a film on the named plane with a free face, and under uniaxial stress a bar along the named direction with free sides, both by linear elasticity.", "notes": [], "host_crystal": {"space_group": "Im-3m", "a_b_c_Å": {"PBEsol": [3.154, 3.154, 3.154], "r²SCAN": [3.169, 3.169, 3.169], "RPBE": [3.197, 3.197, 3.197]}, "volume_per_atom_Å3": {"PBEsol": 15.69, "r²SCAN": 15.91, "RPBE": 16.34}, "bulk_modulus_GPa": {"PBEsol": 322, "r²SCAN": 319, "RPBE": 293}, "elastic_constants_in_PBEsol_GPa": {"C11": 549, "C12": 209, "C44": 149}}, "structure_in_PBEsol": {"point_group_within_0.04_Å": "m-3m", "in_words": "One Mg has 8 W at 2.77 Å, and lies on a site of W, which in the perfect crystal has 8 neighbours at a mean 2.73 Å.", "nearest_atoms_Å": ["Mg 0.00 0.00 0.00", "W 1.60 1.60 -1.60", "W -1.60 -1.60 1.60", "W -1.60 -1.60 -1.60", "W -1.60 1.60 -1.60", "W 1.60 1.60 1.60", "W 1.60 -1.60 -1.60", "W 1.60 -1.60 1.60", "W -1.60 1.60 1.60"]}, "Bader_charges_and_volumes_in_PBEsol": "Mg +1.53 e and 5.0 Å³", "elastic_dipole_eV": {"PBEsol": [0.7, 0.7, 0.7, 0.0, 0.0, 0.0], "r²SCAN": [0.7, 0.7, 0.7, 0.0, 0.0, 0.0], "RPBE": [1.1, 1.1, 1.1, 0.0, 0.0, 0.0]}, "relaxation_volume_Å3": {"PBEsol": 0.3, "r²SCAN": 0.3, "RPBE": 0.6}, "slopes_of_the_formation_energy": {"meV_per_%_of_biaxial_strain": {"(1 1 0)": {"PBEsol": -8, "r²SCAN": -8, "RPBE": -13}}, "meV_per_%_of_strain_under_uniaxial_stress": {"[1 0 0]": {"PBEsol": -3, "r²SCAN": -3, "RPBE": -5}}}, "agreement_of_the_methods": "Each of the defect's volumes and slopes has 3 methods. Of the 1 that aren't close to zero, they agree on every sign, and their range is a median 41% of the largest size.", "series_in_PBEsol": {"hydrostatic_pressure": {"volume_change_%": [-1.5, 0.0, 1.5], "pressure_GPa": [5.0, 0.0, -4.67], "defect": {"change_in_formation_energy_meV": [5, 0, -15], "mean_distance_from_Mg_to_its_8_nearest_W_Å": [2.753, 2.77, 2.787]}}, "biaxial_strain_on_(1 1 0)": {"strain_%": [-2.0, -1.0, 0.0, 1.0, 2.0], "stress_GPa": [-12.59, -5.97, 0.0, 5.35, 10.14], "volume_change_per_unit_strain": 1.17, "defect": {"change_in_formation_energy_meV": [-17, -2, 0, -18, -48], "mean_distance_from_Mg_to_its_8_nearest_W_Å": [2.744, 2.757, 2.77, 2.784, 2.797]}}, "uniaxial_stress_along_[1 0 0]": {"strain_%": [-1.0, 0.0, 1.0], "stress_GPa": [-4.45, 0.0, 4.21], "volume_change_per_unit_strain": 0.45, "defect": {"change_in_formation_energy_meV": [-3, 0, -9], "mean_distance_from_Mg_to_its_8_nearest_W_Å": [2.765, 2.77, 2.775]}}}, "run_times": ["PBEsol relaxation, in the DFT code (128 atoms): 74 s on 32 vCPUs (AMD EPYC).", "PBEsol relaxation and search for lower states of the perfect supercell, in the DFT code (128 atoms): 66 s on 32 vCPUs (AMD EPYC).", "PBEsol relaxation and search for lower states, in the DFT code (128 atoms): 361 s on 32 vCPUs (AMD EPYC).", "PBEsol relaxations and searches for lower states under strain of the perfect supercell, in the DFT code, 3 runs (128 atoms): 230 to 774 s each on 32 vCPUs (AMD EPYC).", "PBEsol relaxations and searches for lower states under strain, in the DFT code, 3 runs (128 atoms): 621 to 2,144 s each on 32 vCPUs (AMD EPYC, Intel Xeon).", "r²SCAN relaxation and search for lower states of the perfect supercell, in the DFT code (128 atoms): 96 s on 32 vCPUs (AMD EPYC).", "r²SCAN relaxation and search for lower states, in the DFT code (128 atoms): 839 s on 32 vCPUs (Intel Xeon).", "RPBE relaxation and search for lower states of the perfect supercell, in the DFT code (128 atoms): 68 s on 32 vCPUs (AMD EPYC).", "RPBE relaxation and search for lower states, in the DFT code (128 atoms): 327 s on 32 vCPUs (AMD EPYC)."]}